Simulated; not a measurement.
{"formula": "K3GdP2S8", "space_group": "P2_1", "property": "electric field gradients and quadrupole couplings", "method": {"name": "r²SCAN+rVV10", "program": "dft", "known_error": "In our tests on 74 crystals, none a known magnet or with a U, 83 quadrupole couplings lay typically 10% from the measured ones, but small ones can be far off, and in four salts with nearly degenerate d orbitals Fe's Mössbauer splittings were mostly 1.6 to 3 times too large."}, "notes": ["The gradients are for atoms at rest. Vzz is the tensor's principal value of largest size. A coupling is the size of eQVzz/h, for the isotope's tabulated quadrupole moment Q (Stone, IAEA, INDC(NDS)-0833, 2021). A site's number counts its element's sites in the structure's order.", "Spin–orbit coupling is left out, which can move the gradients at and beside Gd. In our tests it moved some heavy elements' by next to nothing, and Bi's in Bi₂Se₃ by over half.", "The gradient at Gd is less sure than the known error says: in our tests on three metals, Gd's was 0.4 to 1.6 times the measured one.", "The gradients are those of the magnetic state, whose order, uneven filling of the orbitals or slight distortion can give a site a gradient or an asymmetry that the structure's symmetry forbids. Where it makes a site's atoms differ, the largest is given. An NQR line leaves out the hyperfine field of that order, which would split it.", "The remaining notes are on the crystal's structure and ground state.", "The gap in r²SCAN+rVV10 is typically 20 to 30% too narrow, by our tests.", "r²SCAN+rVV10 can choose the wrong magnetic order, or give one to a crystal that really has none."], "caution": "Some of these results are doubtful; see the notes after them.", "values": {"sites": {"K1": {"Vzz_1e21_V_per_m2": 0.71, "asymmetry": 0.88, "Vzz_axis": "at 77° to its shortest bond (to S)", "isotope": "39K", "quadrupole_coupling_size_MHz": 1.03, "highest_NQR_line_MHz": 0.579}, "K2": {"Vzz_1e21_V_per_m2": 0.96, "asymmetry": 0.42, "Vzz_axis": "at 76° to its shortest bond (to S)", "isotope": "39K", "quadrupole_coupling_size_MHz": 1.4, "highest_NQR_line_MHz": 0.722}, "K3": {"Vzz_1e21_V_per_m2": -1.38, "asymmetry": 0.36, "Vzz_axis": "towards a neighbouring S", "isotope": "39K", "quadrupole_coupling_size_MHz": 2.01, "highest_NQR_line_MHz": 1.03}, "Gd": {"Vzz_1e21_V_per_m2": -10.9, "asymmetry": 0.15, "isotope": "155Gd", "quadrupole_coupling_size_MHz": 335, "highest_NQR_line_MHz": 168}, "P1": {"Vzz_1e21_V_per_m2": -1.38, "asymmetry": 0.31}, "P2": {"Vzz_1e21_V_per_m2": 1.01, "asymmetry": 0.51}, "S1": {"Vzz_1e21_V_per_m2": 18.8, "asymmetry": 0.08, "isotope": "33S", "quadrupole_coupling_size_MHz": 31.6, "highest_NQR_line_MHz": 15.8}, "S2": {"Vzz_1e21_V_per_m2": 17.2, "asymmetry": 0.23, "isotope": "33S", "quadrupole_coupling_size_MHz": 28.8, "highest_NQR_line_MHz": 14.5}, "S3": {"Vzz_1e21_V_per_m2": 17.3, "asymmetry": 0.32, "isotope": "33S", "quadrupole_coupling_size_MHz": 29.0, "highest_NQR_line_MHz": 14.7}, "S4": {"Vzz_1e21_V_per_m2": 17.8, "asymmetry": 0.22, "isotope": "33S", "quadrupole_coupling_size_MHz": 29.8, "highest_NQR_line_MHz": 15.0}, "S5": {"Vzz_1e21_V_per_m2": 17.8, "asymmetry": 0.29, "isotope": "33S", "quadrupole_coupling_size_MHz": 29.9, "highest_NQR_line_MHz": 15.2}, "S6": {"Vzz_1e21_V_per_m2": 17.9, "asymmetry": 0.14, "isotope": "33S", "quadrupole_coupling_size_MHz": 30.0, "highest_NQR_line_MHz": 15.0}, "S7": {"Vzz_1e21_V_per_m2": 16.9, "asymmetry": 0.21, "isotope": "33S", "quadrupole_coupling_size_MHz": 28.3, "highest_NQR_line_MHz": 14.3}, "S8": {"Vzz_1e21_V_per_m2": 18.6, "asymmetry": 0.24, "isotope": "33S", "quadrupole_coupling_size_MHz": 31.2, "highest_NQR_line_MHz": 15.8}}}, "structure": {"cell": {"a": 9.039, "b": 6.659, "c": 11.653, "beta": 89.82}, "sites": [["K", "2a", 0.1034, -0.0019, 0.3526], ["K", "2a", 0.1342, 0.504, 0.1138], ["K", "2a", 0.3522, 0.5, 0.5822], ["Gd", "2a", 0.3858, 0.9808, 0.8526], ["P", "2a", 0.1316, 1.004, 0.6695], ["P", "2a", 0.4001, 0.0174, 0.152], ["S", "2a", 0.0668, 0.513, 0.407], ["S", "2a", 0.1485, 0.7519, 0.7722], ["S", "2a", 0.1577, 0.2434, 0.7799], ["S", "2a", 0.2124, 1.0061, 0.0549], ["S", "2a", 0.3158, 1.0011, 0.5682], ["S", "2a", 0.3933, 0.2566, 0.2608], ["S", "2a", 0.4249, 0.5681, 0.9575], ["S", "2a", 0.4172, 0.7643, 0.2487]], "relaxed_in": "r²SCAN+rVV10", "starting_structure": "a guess, made by putting other elements into another crystal's structure, and relaxing or resizing it with learned potentials"}, "ground_state": {"method": "r²SCAN+rVV10", "program": "dft", "energy_above_hull_meV_per_atom": 0, "magnetic_order": "ferromagnetic", "kind_of_order_is_decided_in_this_method": false}, "notes_on_the_results": {"notes": ["Where the asymmetry is near 1, Vzz's sign and axis say little.", "The remaining notes are on the crystal's structure and ground state.", "The magnetic order is undecided, since the lowest states are too close to rank with confidence.", "The gap depends on the order: in r²SCAN+rVV10 and on the same k-points, another state, with opposed spins and no net moment, has a gap that is 0.06 eV wider."]}, "run_times": {"this_property": ["r²SCAN+rVV10 single point with electric field gradients (28 atoms, 60 k-points, spin-polarised): 3.5 min on 16 vCPUs (Intel Xeon)."]}}